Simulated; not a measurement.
{"fragment": "cyclo[CH2CH2CH2CH2CH2CH2]", "formula": "C6H12", "face": "β-Mo₂N(001)", "about": "Part of a network of reactions for the thermal atomic layer deposition of Mo2N on itself. The slab was cut from the crystal at rev-vdW-DF2's lattice (a = 4.244, c = 7.987 Å), and is 10.3 Å thick, with its lowest 67% of atoms held and Mo and N outermost. In rev-vdW-DF2 it had the lowest surface energy of 12 endings with the film's own formula, of 8 low-index faces that aren't polar, each in its smallest cell. In rev-vdW-DF2's tests of this slab with Cl, CO and an adatom, a finer k-mesh than the energies' moved an energy of adsorption by up to 0.03 eV (1.3%), a wider cell (where the site was the same) by 0.01 eV (0.4%), and more held layers by 0.01 eV (0.6%), where the percentages are of those energies' mean size. In rev-vdW-DF2 3.5% of the bulk crystal's phonon modes are imaginary, down to 125i cm⁻¹, so it may distort, though this slab didn't. By that functional's static energies this ending would take up more N wherever the film is stable, so a lone fragment here binds to a face that would probably be partly covered. Vibrations are taken on a rigid slab, so by the reduced mass the stretch of a bond to one of its N, other than H's, can be a quarter or more too low. The film is taken to be this form of the crystal, though it may grow in another, or be amorphous.", "method": "Plane-wave PAW DFT. rev-vdW-DF2 made the structures and vibrations, from starts that learned potentials proposed, and r²SCAN+rVV10, optB88-vdW and RPBE are single points on those structures. optB88-vdW is close kin to rev-vdW-DF2, so their agreement shows little, and RPBE has no dispersion, so it binds large fragments too weakly. A star marks what is adsorbed. Each fragment is alone in its cell on a clean face, where a film that grows is crowded and rough. Energies are electronic, with no zero-point energy unless they say so. The slab is Mo72N36, with its lowest 72 atoms held, in a cell of 1.08 nm² by 30 Å, with a dipole correction. Its k-mesh is 2×2 shifted for structures and 3×3 shifted for energies, which are extrapolated from a Gaussian smearing of 0.2 eV. Each energy had a search for lower electronic states. rev-vdW-DF2's also tested for a magnet, and the other methods have spin only where it found one. Free molecules and solids were relaxed in rev-vdW-DF2 too, in cells and meshes of their own, and each method has one cutoff for them and the slab. Atoms count as bonded within 1.22 times the sum of their covalent radii plus 0.1 Å, and hollows of different stacking aren't told apart. Wavenumbers are with the slab held still, so by the reduced mass the stretch of a bond to one of its atoms is too low, by up to about half where that atom is much the lighter.", "search": "The learned potential PET-MAD relaxed 112 starts, which were made by docking it at random sites. It then tried 96 changes to the lowest. Another learned potential relaxed 144 more starts. DFT relaxed 5 of the proposed structures.", "known_errors": ["Against 9 binding energies of H, O and small molecules on Ru, Rh and Ir, derived from measurements, the mean absolute error was 0.33 eV (29% of the mean size) in rev-vdW-DF2, 0.49 (43%) in r²SCAN+rVV10, 0.33 (29%) in optB88-vdW and 0.29 (25%) in RPBE. In rev-vdW-DF2, all of them were too strong. RPBE's error is mostly that of NH₃ and two alkanes, which it binds too weakly or not at all. In rev-vdW-DF2, 7 differences between them of over 0.2 eV (0.61 on average) were 25% off, and 100% had the right sign. So rev-vdW-DF2 missed our pass mark (0.2 eV and 25%, with differences under 50% off and 85% right in sign). Trends between faces are barely tested. No measured case had a halogen, a precursor or a large ligand, or was on Mo or a compound.", "A random 75 early fragments were searched again, about three times as hard and from another seed. In rev-vdW-DF2 that found a state over 0.1 eV lower (3% of a mean formation energy) in 6 of them, by at most 0.8 eV. The larger ones among them had had about 50 to 65 starts on PET-MAD, where later ones have 112."], "adsorption_energy_eV": {"reaction": "cyclo[CH2CH2CH2CH2CH2CH2](g) → cyclo[CH2CH2CH2CH2CH2CH2]*", "rev-vdW-DF2": -0.68, "r²SCAN+rVV10": -0.82, "optB88-vdW": -0.79, "RPBE": 0.39, "range": "1.21 eV, 181% of their mean size (0.14 eV without RPBE)", "signs": "differ, but only by RPBE's"}, "formation_energy_eV": {"reaction": "6 CH4(g) → cyclo[CH2CH2CH2CH2CH2CH2]* + 6 H2(g)", "rev-vdW-DF2": 3.13, "r²SCAN+rVV10": 3.52, "optB88-vdW": 3.04, "RPBE": 5.1, "range": "2.06 eV, 56% of their mean size (0.48 eV without RPBE)", "signs": "agree"}, "desorption": {"about": "Whole, by detailed balance with an ideal gas, assuming that every collision sticks with no barrier, on 15 sites a nm². It may react sooner. The adsorbate's atoms vibrate harmonically on a rigid slab, with imaginary modes and those under 50 cm⁻¹ raised to that, which understates the entropy of what is loosely bound.", "°C": [200, 300, 400], "rev-vdW-DF2_zero_point_change_on_adsorbing_eV": -0.05, "free_energy_of_adsorption_at_10_Pa_eV": {"rev-vdW-DF2": [0.41, 0.64, 0.86], "r²SCAN+rVV10": [0.27, 0.5, 0.72], "optB88-vdW": [0.3, 0.53, 0.75]}, "log10_rate_constant_per_s": {"rev-vdW-DF2": [8.3, 9.5, 10.3], "r²SCAN+rVV10": [6.8, 8.3, 9.2], "optB88-vdW": [7.1, 8.5, 9.5], "range": [1.5, 1.2, 1.1]}, "unbound_at_this_structure_or_too_weakly_bound_for_a_rate_in": ["RPBE"]}, "in_rev-vdW-DF2": {"bonded": "no bond to the slab", "bonds_to_the_slab_Å": "none, and the nearest contact is 2.26 Å", "own_bonds_Å": {"C1–C4": 1.53, "C4–C7": 1.53, "C7–C10": 1.53, "C10–C13": 1.53, "C1–C16": 1.53, "C13–C16": 1.53}, "bader_charge_e": -0.04, "bader_charges_e": {"C1": 0.04, "C4": 0.04, "C7": 0.05, "C10": 0.05, "C13": 0.05, "C16": 0.04}, "work_function_eV": {"clean": 4.15, "with_it": 3.46}, "largest_move_of_a_slab_atom_Å": 0.03, "wavenumbers_cm-1": "39 52 64 76 80 89 227 230 360 423 428 501 746 763 789 849 853 862 881 1003 1004 1018 1021 1080 1097 1129 1181 1206 1245 1249 1273 1297 1303 1307 1339 1341 1361 1366 1375 1420 1421 1436 2683 2689 2706 2902 2911 2914 2937 2961 2962 2969 2978 2981", "poses_and_their_eV_above_it_on_the_structures_mesh": [["no bond to the slab", 0.0], ["no bond to the slab", 0.04]], "structure_Å": "C1 0.00 0.00 3.40; H2 -0.71 -0.72 2.95; H3 -0.12 -0.09 4.49; C4 1.43 -0.37 3.01; H5 1.47 -0.40 1.89; H6 1.69 -1.38 3.36; C7 2.46 0.66 3.49; H8 3.46 0.39 3.12; H9 2.51 0.64 4.59; C10 2.09 2.07 3.04; H11 2.16 2.11 1.91; H12 2.82 2.81 3.38; C13 0.67 2.46 3.45; H14 0.42 3.45 3.05; H15 0.62 2.53 4.55; C16 -0.35 1.43 2.97; H17 -1.38 1.69 3.28; H18 -0.34 1.43 1.85"}, "run_times": ["a search for a fragment's poses with the learned potential PET-MAD (126 atoms): 1,198 s on 16 vCPUs (Intel Xeon).", "relaxations with a learned potential, and not DFT (126 atoms): 24 s on one shared H100.", "rev-vdW-DF2 relaxation of a slab, 6 runs (108 to 126 atoms): 56 to 1,178 s each on 16 vCPUs (AMD EPYC, Intel Xeon).", "rev-vdW-DF2 single point on a slab, with a search for lower electronic states, 3 runs (108 to 126 atoms): 44 to 839 s each on 16 vCPUs (AMD EPYC, Intel Xeon).", "r²SCAN+rVV10 single point on a slab, with a search for lower electronic states, 2 runs (108 to 126 atoms): 206 to 287 s each on 16 vCPUs (AMD EPYC).", "optB88-vdW single point on a slab, with a search for lower electronic states, 2 runs (108 to 126 atoms): 107 to 123 s each on 16 vCPUs (Intel Xeon).", "RPBE single point on a slab, with a search for lower electronic states, 2 runs (108 to 126 atoms): 61 to 81 s each on 16 vCPUs (AMD EPYC).", "rev-vdW-DF2 force constants of an adsorbate by finite differences in the DFT code, 3 runs (126 atoms): 1,054 to 3,896 s each on 16 vCPUs (AMD EPYC, Intel Xeon)."]}